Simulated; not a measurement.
{"formula": "MgC2O4", "space_group": "P2_1/c", "property": "orbital make-up of the electronic states", "method": {"name": "r²SCAN, with Löwdin's projections of the states", "program": "our DFT code", "known_error": "In our tests on 61 crystals, our DFT code and VASP agreed within 0.05 eV on a centre and 1 point on a share nine times in ten, but another choice of orbitals often changes a share by 10 to 60% of itself, and typically moves a centre by 0.1 eV, or by 0.3 for an early metal's d and 0.7 for a metal's p."}, "notes": ["Our DFT code projects the states on free atoms' orbitals, made orthogonal by Löwdin's method, and our own script averages over energy, so counts and shares are approximate.", "A shell's centre is the mean energy of the middle 80% of its filled states, over all its element's atoms, and its marks are the means around their 10% and 90% points. Its count includes its share of the bonds, so a formally empty shell has one too.", "Energies are from the valence-band top, and states are counted down to −12 eV. A shell may have gaps between its marks, so its centre is a mean and needn't be a level. Weight in a distant band can pull a mark far out, and the centre too.", "The shares of the highest filled and the lowest empty state are means over any states that are degenerate with them. Those within 0.3 eV can differ, since a flatter band nearby can outweigh that state.", "The rest of the states lies in shells that aren't named, such as most elements' outer s, or in no orbital, as between the atoms. Most metals' empty p shells aren't projected on, so their neighbours' counts and shares take in part of that weight.", "The remaining notes are on the crystal's structure and ground state.", "The gap in r²SCAN is typically 20 to 30% too narrow, by our tests."], "caution": "Some of these results are doubtful; see the notes after them.", "values": {"filled_shells": {"C 2p": {"electrons_per_atom": 1.8, "centre_eV": -6.5, "lower_mark_eV": -10.8, "upper_mark_eV": -2.6}, "O 2p": {"electrons_per_atom": 4.8, "centre_eV": -3.47, "lower_mark_eV": -7.3, "upper_mark_eV": -0.9}}, "shares_within_0.3_eV_of_the_valence_band_top_percent": {"O 2p": 81, "C 2p": 11, "the rest": 8}, "shares_within_0.3_eV_of_the_conduction_band_bottom_percent": {"C 2p": 48, "O 2p": 45, "the rest": 7}, "shares_of_the_highest_filled_state_percent": {"O 2p": 79, "C 2p": 12, "the rest": 8}, "shares_of_the_lowest_empty_state_percent": {"C 2p": 50, "O 2p": 45, "the rest": 5}}, "structure": {"cell": {"a": 5.379, "b": 5.023, "c": 6.034, "beta": 119.96}, "sites": [["Mg", "2a", 0, 0, 0], ["C", "4e", 0.4555, 0.1217, 0.9104], ["O", "4e", 0.2009, 0.2058, 0.8196], ["O", "4e", 0.3573, 0.7178, 0.6304]], "relaxed_in": "r²SCAN", "starting_structure": "a calculated one from the Alexandria database"}, "ground_state": {"method": "r²SCAN", "program": "our DFT code", "energy_above_hull_meV_per_atom": 95, "magnetic_order": "none"}, "notes_on_the_results": {"notes": ["What a shell has below the lowest energy that is counted, as in the 2s bands of N, O and F, is left out, so its count can be short. That limit may run through a band here, so the marks and centres of C 2p may depend on it."]}, "run_times": {"this_property": ["Our DFT code, r²SCAN single point with density of states (14 atoms, 5×5×5 k-mesh, 1,452-point k-mesh for the density of states): 16 s on 16 vCPUs (AMD EPYC)."]}}